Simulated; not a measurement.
{"formula": "Ni2CrSnO6", "space_group": "R3", "property": "relaxed structure and formation energy", "method": {"name": "r²SCAN+U (U = 2.4 eV on Ni and 1 eV on Cr)", "program": "dft", "known_error": "On oxides and halides with a U in our tests, it missed measured formation enthalpies by 0.03 eV per atom and volumes by 1% on average. Its competing phases and elements may have used any of our builds. Put on one zero, their energies agreed within 0.13 meV per atom in nine of ten, but about one magnetic run in fifty ended in another state."}, "notes": ["A learned potential took the relaxation's first steps, and DFT finished it. No distortion of lower symmetry was looked for, except any that an order of spins or orbitals brings, so the crystal may be unstable against one.", "The values with spin–orbit coupling rest on a further run, with no atom moved and the spins started along c. All the others leave it out.", "The hull is built from a list of measured and predicted phases of these elements, in the same method. Most of those were relaxed by a learned potential and then loosely by DFT, which in a few left the potential's cell as it was.", "The energies of the metals with a U, and of O₂, F₂ and Cl₂, each have a shift that is fitted to measured formation enthalpies.", "The states at the Fermi level are averaged over about 0.1 eV.", "A label such as Ni1 counts that element's sites, in the structure's order.", "The formation energy is relative to Ni's fitted energy, Cr's fitted energy, grey Sn and O₂'s fitted energy.", "Our list of phases has no other structure of this formula, so none was compared.", "r²SCAN+U can choose the wrong magnetic order, or give one to a crystal that really has none."], "caution": "Some of these results are doubtful; see the notes after them.", "values": {"formation_energy_eV_per_atom": -1.639, "energy_above_hull_meV_per_atom": 71, "band_gap_eV": 0.0, "states_at_fermi_level_per_eV_per_atom": 0.35, "unenhanced_sommerfeld_coefficient_mJ_per_K2_per_mol_of_atoms": 0.82, "density_g_per_cm3": 6.23, "volume_Å3_per_atom": 10.24, "magnetic_order": "ferromagnetic", "kind_of_order_is_decided_in_this_method": true, "net_moment_μB_per_formula_unit": 6.0, "formation_energy_with_spin_orbit_eV_per_atom": -1.636, "band_gap_with_spin_orbit_eV": 0.0, "states_at_fermi_level_with_spin_orbit_per_eV_per_atom": 0.35, "dimensions_of_bonding": 3, "is_polar": true, "nearest_neighbours_Å": {"Cr–O": 1.95, "Ni–O": 2.0, "Sn–O": 2.02}, "neighbours": {"Ni1": "6 O (3 at 2.00 and 3 at 2.07 Å) [NiO₆ octahedron, angles 83 to 101°]", "Ni2": "6 O (3 at 2.01 and 3 at 2.06 Å) [NiO₆ octahedron, angles 78 to 101°]", "Cr": "6 O (3 at 1.95 and 3 at 2.01 Å) [CrO₆ octahedron, angles 81 to 100°]", "Sn": "6 O (3 at 2.02 and 3 at 2.13 Å) [SnO₆ octahedron, angles 80 to 102°]", "O1": "1 Cr at 1.95 Å, 2 Ni at 2.01 and 2.07 Å and 1 Sn at 2.13 Å", "O2": "2 Ni at 2.00 and 2.06 Å, 1 Cr at 2.01 Å and 1 Sn at 2.02 Å"}, "shortest_distances_of_other_pairs_Å": {"Ni–Cr": 2.74, "Ni–Sn": 2.77, "Cr–Sn": 3.68, "Ni–Ni": 3.7}, "lowest_mixture_of_other_formulas": [{"formula": "NiO", "space_group": "Fm-3m", "share_of_atoms": 0.333, "formation_energy_eV_per_atom": -1.234, "structure_is_from": "the Materials Project"}, {"formula": "SnO2", "space_group": "P4_2/mnm", "share_of_atoms": 0.3, "formation_energy_eV_per_atom": -1.968, "structure_is_from": "the Materials Project"}, {"formula": "NiCrO4", "space_group": "Cmcm", "share_of_atoms": 0.2, "formation_energy_eV_per_atom": -1.564, "structure_is_from": "the Materials Project"}, {"formula": "Cr2O3", "space_group": "R-3c", "share_of_atoms": 0.167, "formation_energy_eV_per_atom": -2.375, "structure_is_from": "the Materials Project"}], "energy_above_that_mixture_meV_per_atom": 71}, "structure": {"cell": {"a": 5.084, "c": 13.726}, "sites": [["Ni", "3a", 0, 0, 0], ["Ni", "3a", 0, 0, 0.4979], ["Cr", "3a", 0, 0, 0.6976], ["Sn", "3a", 0, 0, 0.2021], ["O", "9b", -0.0088, 0.6862, 0.0975], ["O", "9b", 0.0047, 0.299, 0.6006]], "relaxed_in": "r²SCAN+U (U = 2.4 eV on Ni and 1 eV on Cr)", "before_relaxation": {"source": "a calculated one from the Alexandria database", "space_group": "R3", "cell": {"a": 5.152, "c": 13.917}, "sites": [["Ni", "3a", 0, 0, 0], ["Ni", "3a", 0, 0, 0.4963], ["Cr", "3a", 0, 0, 0.696], ["Sn", "3a", 0, 0, 0.2017], ["O", "9b", 0.0005, 0.6952, 0.0964], ["O", "9b", 0.0103, 0.3027, 0.5985]]}}, "notes_on_the_results": {"notes": ["Through its 6 O, Ni1 shares a face with 1 Sn, edges with 3 Cr, and corners with 6 Ni (Ni–O–Ni 130 to 134°) and 3 Sn. Through its 6 O, Ni2 shares a face with 1 Cr, edges with 3 Sn, and corners with 6 Ni (Ni–O–Ni 130 to 134°) and 3 Cr. Through its 6 O, Cr shares a face with 1 Ni, edges with 3 Ni, and corners with 3 Ni and 6 Sn. Through its 6 O, Sn shares a face with 1 Ni, edges with 3 Ni, and corners with 3 Ni and 6 Cr.", "The gap depends on the magnetic order: on the k-points of the final runs in r²SCAN+U, an order with opposed spins at +15.7 meV per Ni or Cr atom has a gap of about 0.3 eV, where the given order has none.", "Occupations of the d shells' natural orbitals, out of 1 for each spin, with U = 1 eV on Cr and 2.4 eV on Ni: Ni1, majority 1.00 × 3, 0.95 × 2 and minority 0.99 × 3, 0.18 × 2; Ni2, majority 1.00 × 3, 0.95 × 2 and minority 0.99 × 3, 0.17 × 2; Cr, majority 0.94, 0.92 × 2, 0.33 × 2 and minority 0.25 × 2, 0.10, 0.09 × 2.", "The electrons with a U may settle in several states, and this is the lowest that a search found in this cell.", "The crystal comes out as a metal with its U, which suits insulators: a U favours moments, and an order of charges or orbitals that would open a gap can be missed."]}, "run_times": {"relaxation_and_ground_state": ["The learned potential PET-OMat, first guess at the structure, which DFT may not use (10 atoms): 11 s on 4 vCPUs (AMD EPYC).", "r²SCAN+U single point, 13 runs (10 atoms): from 9 s (4×4×4 k-mesh, spin-polarised, light settings) to 30 s (98 k-points, spin-polarised) on 4 vCPUs (AMD EPYC), summing to 4.0 min.", "r²SCAN+U single point, 16 runs (spin-polarised): from 13 s (20 atoms, 196 k-points, light settings) to 98 s (20 atoms, 500 k-points) on 16 vCPUs (AMD EPYC), summing to 8.5 min.", "r²SCAN+U search for the lowest filling of the orbitals, 2 runs (10 atoms, 3×3×3 k-mesh, spin-polarised, light settings): 12 to 36 s each on 4 vCPUs (AMD EPYC).", "r²SCAN+U relaxation, 3 runs (spin-polarised): from 28 s (10 atoms, 432 k-points, 7 steps) to 1.8 min (20 atoms, 192 k-points, 11 steps) on 16 vCPUs (AMD EPYC), summing to 2.9 min.", "r²SCAN+U single point with band energies, 2 runs (10 atoms, 10×10×10 k-mesh, spin-polarised): 26 s (bands at 61 k-points) and 41 s (bands at 391 k-points) on 16 vCPUs (AMD EPYC).", "r²SCAN+U single point with density of states (10 atoms, 6×6×6 k-mesh, 12×12×12 k-mesh for the density of states, spin-polarised): 20 s on 16 vCPUs (AMD EPYC).", "r²SCAN+U+SOC single point with density of states (10 atoms, 6×6×6 k-mesh, 12×12×12 k-mesh for the density of states): 65 s on 16 vCPUs (AMD EPYC).", "Together these used 4.0 vCPU-hours."]}}